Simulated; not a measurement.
{"film": "Ni2Al3", "face": "Ni₂Al₃(10-11)", "precursor": "Ni(CO)4", "co_reactants": ["Al(CH3)2Cl", "H2"], "about": "A calculated cycle of thermal atomic layer deposition (ALD), in growth on one face of the film itself, so it says nothing of nucleation on another material. Its values are calculated, and use a measurement only where they say so. The precursor and the process may never have been tried, and volatility wasn't calculated. * marks an adsorbed species, (g) a gas and (s) a solid. Formulas show which atoms are joined, and no multiple bonds.", "caveat": "In rev-vdW-DF2's tests of this slab with Cl, CO and an adatom, a finer k-mesh than the energies' moved an energy of adsorption by up to 0.01 eV (0.9%), a wider cell (where the site was the same) by 0.01 eV (0.9%), and more held layers by 0.04 eV (2.9%), where the percentages are of those energies' mean size.", "series": ["Thermal ALD on Ni₂Al₃(10-11) with Al(CH3)2Cl and then H2, in which the metal's precursor changes", "Thermal ALD on Ni₂Al₃(10-11) from Ni(CO)4, in which the co-reactant changes", "Thermal ALD from Ni(CO)4 and Al(CH3)2Cl and then H2, in which the film or its face changes"], "conditions": "Ni(CO)4 at 10 Pa for 2 s, then Al(CH3)2Cl at 100 Pa for 10 s, then H2 at 100 Pa for 10 s, each followed by 5 s in vacuum. Single Al(CH3)2Cl units are in equilibrium with larger molecules, which are taken to land as such units with no barrier.", "method": {"slab": "The slab was cut from the crystal at rev-vdW-DF2's lattice (a = 4.023, c = 4.895 Å), and is 8.5 Å thick, with its lowest 56% of atoms held and Al outermost. In rev-vdW-DF2 it had the lowest surface energy of 27 endings of 9 low-index faces that aren't polar, each in its smallest cell, at chemical potentials midway between those of the film's equilibria with its two neighbouring solids.", "dft": "Plane-wave PAW DFT in our DFT code. Each adsorbed fragment and each step was calculated alone on a slab about 11 to 14 Å wide. Learned potentials proposed poses and paths, and rev-vdW-DF2 gave the structures and the adsorbates' harmonic vibrations. r²SCAN+rVV10, optB88-vdW and RPBE are single points on those. optB88-vdW is close kin to rev-vdW-DF2, so their agreement shows little. RPBE has no dispersion, and can leave a molecule unbound on those structures, which acts as a false barrier to its landing, so its kinetics means little for bulky precursors.", "network": "The steps were listed by rule: the loss of each ligand, the scissions of small fragments, chosen transfers of H and of ligands, and the ways to volatile products. A step outside that list may be faster. A metal complex or silane that any of our cycles doses is taken only in the pose in which it lands, even where a step makes it on the face. Some have a form that is lower by 0.2 to about 2 eV, so such a step can be far too slow. No step here joins C* to C2*, which can matter. The co-reactant by itself runs on all this cycle's steps, which depend on the precursor's ligands, so its own deposit, and whether growth counts as self-limited, can differ greatly between cycles on one face.", "rates": "Harmonic transition-state theory, on the adsorbates' own modes less a saddle's lowest, with those under 50 cm⁻¹ raised to that, and ideal gases with their full entropy. There's no tunnelling, and equivalent paths count once. Diffusion and a molecule's landing in its adsorbed state are assumed to have no barrier. An atom joins or leaves a solid, with no barrier, as a bare adatom. On a flat face a lone one usually lies well above the solid, so the last ligand may leave more easily at a real step or island. A metal atom can also do so with one of the face's O, as at a kink, and in a further run with one halogen. Either can give etching, which may or may not be real. Where DFT's layers of a compound film's own elements, or of Al or Zn, gather into islands, atoms also pass straight between those and the solids, which can speed etching as well as growth, though a step's values are a lone adatom's. Other atoms first have to leave theirs.", "simulation": "Our own mean-field rate equations, with 15 sites a nm² and nothing fitted to measurements, ran from the clean face for up to 100 cycles. Residues can go on building up for thousands, so even a growth that isn't marked as still changing may later fall, or stop. By-products never return, one with a metal, Si or B but no C or H leaves no faster than its vapour pressure in that functional allows (where it isn't also a reactant, and the calculated solids and 100 Pa of O2 can make it up; RPBE's is often many powers of ten above the others', and can give false etching), and the face keeps its structure. In a cycle, residues stay on top and block the face, and a solid that their chemical potentials favour is only noted. The precursor was also run by itself, on the steps that all its cycles on this face share, and once more with its metal's carbides, nitrides, oxides and phosphides free to grow and one atomic layer of the film within reach. Any carbon of its own can also become graphite, with no barrier, in a third such run, and in no other. In those three its own O, and its N except on a nitride, are crowded as its other fragments are. No other solid has a surface of its own, so the model can miss the growth of an oxide that ends a real window. The cycles ended sooner only where they repeated exactly, or were very slow to integrate. Any others are marked as still changing if their deposit varied by over 5% plus 0.005 atoms a nm² in the last 30, unless they swing. A swing's mean can depend on the time steps. The metal and each calculated compound of the film's two elements can grow, with no barrier to nucleation or to mixing, though a bare metal atom reaches a compound only through its pure solid, and one atomic layer of the earlier film can react in each cycle, or in the whole of a reactant's run by itself. Many windows rest on that depth. Bare foreign adatoms that are under 1e-20 a site name no solid, unless the face also holds islands of them, or bare carbon chains.", "crowding": "A fragment's binding weakens as in DFT's layers of it, or of one with the same two or more atoms other than H, and steeply beyond the densest, which a small cell can make too sharp for a large ligand. Any other, and NH3, is raised by the layer's spreading pressure times its van der Waals footprint, and if it's volatile by at most its binding. Any attraction in DFT's layers is left out, unless single atoms gather into islands. A gas with a calculated vapour pressure counts as volatile above 1e-4 Pa, a sharp switch that can itself start or stop the growth. Only this cycle's own layers lend their curves, so another cycle on this face may crowd the same fragment differently. A molecule that may lie on top of the layer takes almost no room, so one that evaporates slowly can pile up past a layer. A metal complex's saddle is raised as its reactants are, and any other by the mean of its two sides. There are no hydrogen bonds between unlike species, so NH3 and H2O are hindered too much. In 5678 of our rev-vdW-DF2 calculations of a fragment or a saddle in a layer of another, made after this rule was chosen, the mean rise was 0.52 eV, and 0.80 eV by this rule, whose mean error was 0.50 eV (77% of the rises' mean size). 40% of those layers were of O, CO, Cl or F, and 75% on pure metals. A full layer can jam, since a step's products need their whole size in it, which can give a false lack of growth. Growth can be very sensitive to those sizes: making one residue 7% smaller cut one cycle's a hundredfold, and giving fragments that differ only in H their own sizes, in place of one, moved some onsets by over 200 K, in several functionals alike. The model also assumes that H crowds only H, that bare metal atoms crowd only each other, that a co-reactant's own O, N, halogen, Si, B, Al or Zn species crowd only each other (but for O beside a halide or oxide precursor), and that all the rest crowd each other. In DFT's layers those groups do crowd each other. The assumption stands in for a real layer's defects and for reactions on top of it, so the groups' amounts can add up to more than a real face holds. One further run has a single group."}, "checks_against_measurements": ["This model missed our pass mark against published processes (70% of each outcome right, and temperatures within 50 K, better than guessing their median and 75% in order). So did an earlier version, whose cases guided its changes. It ran at its own doses, on flat faces, and is fitted to no case, but wasn't built blind to any. Growth counted, self-limited or not, at any temperature that the paper tried, unless one foreign solid stayed favoured. The figures are rev-vdW-DF2's. Its new cases are too few for a pass. Of 6 processes that grew the metal, it grew it in 3, but all of those are just old cases with one more dose. In 6 that grew an oxide or a nitride, it grew no metal, but nothing else either. For 7 precursors, its temperatures of decomposition were a mean 219 K from the published ones (42% of the absolute temperature; +162 K with its sign), or 120 K (23%; +40 K) if their carbon can become graphite, against 85 K for guessing their median. Many of the published ones are only upper bounds, and one is disputed. On the old cases, which are no test of the changes, it grew the metal in 19 of the 24 that did (RPBE in 4, and rev-vdW-DF2 in 2 if every adsorbate crowds every other), and wrongly in 3 of the 11 that didn't. It was off by 78 K (16%; +58 K) in 18 lowest reported temperatures of growth, against 47 K for guessing, and by 267 K (50%; +255 K) in 8 of decomposition, or 126 K (24%; +37 K) with graphite, against 86 K. Temperatures outside 50 to 650 °C count as those ends, and without graphite 9 of the 15 precursors didn't decompose below 650 °C. Most of the processes that grew the metal burn the ligands of Ru, Rh or Ir, and none confirms the model's growth from a chloride, or of a silicide or an aluminide.", "The model also missed our pass mark on published processes for Co, Cu, Ni, Pt, W and four nitrides, with no silicide or aluminide among them. They were listed beforehand, but the model was then changed after runs on closely related cycles, and a few weren't calculated. In rev-vdW-DF2 it grew the metal in 13 of 15 that did (7 if every adsorbate crowds every other, and 4 in RPBE), though two of those were only a Cu precursor's own decomposition. The count stayed at 13 until more of nitrogen's steps were added, which made it 14, but that came after these results had been seen, so the gain is no test. It grew the metal in just 2 of 12 more that had been set aside as poorer tests. It grew a conducting nitride in 2 of 10 that did, and only from 450 °C. Of 28 that gave an oxide, another nitride or nothing, it wrongly grew the conductor in 11 (4 with that crowding), and nothing in 14. With O₂ or O₃ as the only co-reactant, all 12 processes of Co, Cu, Ni and W really gave oxides, but it gave the metal in 7. It was off by a mean 122 K (23% of the absolute temperature; +89 K with its sign) in 11 lowest reported temperatures of growth, most of all on the nitrides, against 79 K for guessing their median. In 11 temperatures of decomposition, many only bounds and none on Cu or Ni, it was off by 264 K (51%; +264 K), or 135 K (26%; +84 K) with graphite, against 66 K. Those figures count as 650 °C the 2 that didn't grow below that, and the 7 that didn't decompose (1 with graphite).", "Against the tabulated enthalpies of 26 whole reactions of 12 precursors (halides, carbonyls and RuO₄), for each molecule of precursor, the mean absolute error was 1.57 eV (47% of the mean size) in rev-vdW-DF2, 1.59 (47%) in r²SCAN+rVV10, 1.94 (57%) in optB88-vdW and 1.76 (52%) in RPBE. Every one was too far uphill in every method, so the methods' spread doesn't show this error. VASP repeated three of them in all but RPBE, and was a further 0.05 to 0.36 eV uphill (2% to 13% of the error). In rev-vdW-DF2, 93 differences between them of over 0.3 eV (5.1 on average) were 15% off, and 95% had the right sign. So rev-vdW-DF2 missed our pass mark (0.5 eV and 15%). For 3 that burn two precursors' ligands, the mean absolute error was 5.53 eV (8.9% of the mean size) in rev-vdW-DF2, 4.46 (7.1%) in r²SCAN+rVV10, 5.67 (9.1%) in optB88-vdW and 4.88 (7.8%) in RPBE. So rev-vdW-DF2 missed our pass mark (the same).", "Against 15 barriers of small molecules on Ru, Rh, Ir and NiAl, derived from measurements (three are those of functionals that match molecular beams, one of them RPBE), the mean absolute error was 0.41 eV (46% of the mean size) in rev-vdW-DF2, 0.50 (55%) in r²SCAN+rVV10, 0.35 (39%) in optB88-vdW and 0.16 (18%) in RPBE. On average rev-vdW-DF2 put the 7 from the gas 0.56 eV (77%) too low, the 5 splittings on the surface 0.29 eV (31%) too low and the 3 recombinations 0.28 eV (22%) too high. In rev-vdW-DF2, 29 differences between them of over 0.2 eV (0.87 on average) were 58% off, and 86% had the right sign. So rev-vdW-DF2 missed our pass mark (0.2 eV and 25%, with differences under 50% off and 85% right in sign). RPBE met it. Trends between faces are barely tested. No measured case had a halogen, a precursor or a large ligand, or was on Mo or a silicide.", "Against 9 binding energies of H, O and small molecules on Ru, Rh and Ir, derived from measurements, the mean absolute error was 0.33 eV (29% of the mean size) in rev-vdW-DF2, 0.49 (43%) in r²SCAN+rVV10, 0.33 (29%) in optB88-vdW and 0.29 (25%) in RPBE. In rev-vdW-DF2, all of them were too strong. RPBE's error is mostly that of NH₃ and two alkanes, which it binds too weakly or not at all. In rev-vdW-DF2, 7 differences between them of over 0.2 eV (0.61 on average) were 25% off, and 100% had the right sign. So rev-vdW-DF2 missed our pass mark (0.2 eV and 25%, with differences under 50% off and 85% right in sign). Trends between faces are barely tested. No measured case had a halogen, a precursor or a large ligand, or was on Mo or a compound."], "this_network": {"fragments": 61, "steps": {"with a saddle": 89, "with no saddle on their lowest proposed path": 1, "with an estimated top": 1, "dropped, since a fragment of theirs falls apart by itself": 1}, "layers": 15}, "how_steps_are_given": "Each functional's list is the reaction energy and the barrier (electronic, in eV), and log10 of the rate constant per second at 200, 300 and 400 °C. All are for the bare face, and count from reactants that lie apart, so crowding changes them. A rate is the constant times each reactant's coverage, and a landing's is for one site at its dose's pressure. The bonds and the prefactor are rev-vdW-DF2's, and the prefactor goes with the electronic barrier at 300 °C. The lists of fastest steps rank only scissions, chosen transfers and desorption, and not additions or most other reverse steps, which may be faster.", "cycle": {"simulation": "rev-vdW-DF2's at 75 °C", "outcome": "unlimited growth, off the film's composition, with solid C favoured", "its last cycle's balance for each Ni atom, to two figures, without traces but with side reactions, which an endless supply of gas can make huge": "Ni(CO)4(g) → Ni(s) + 4 CO(g)", "route": "One closed route along that cycle's net flows, for one unit of Ni. Others run beside it, so its net reaction needn't be the balance. On balance this route takes up no Al(CH3)2Cl and H2.", "net": {"reaction": "Ni(CO)4(g) → Ni(s) + 4 CO(g)", "electronic energy, and free energy at 200, 300 and 400 °C with each gas at 1 bar, in eV": {"rev-vdW-DF2": [2.85, 0.69, 0.28, -0.12], "r²SCAN+rVV10": [2.96, 0.81, 0.4, 0.0], "optB88-vdW": [2.76, 0.6, 0.19, -0.21], "RPBE": [2.65, 0.5, 0.09, -0.31]}, "agreement": "The functionals agree on the sign at 300 °C, where they differ by up to 0.31 eV, or 129% of its mean size.", "by_other_methods": {"about": "Enthalpy at 298 K, partly from measurement. The gases and the solid's free atoms are in each method, in Gaussians, with rev-vdW-DF2's vibrations. The atoms condense by their elements' measured enthalpies of sublimation (CRC Handbook, 2000), and a compound forms from its elements in rev-vdW-DF2. It has no spin–orbit coupling, whose lowering of a heavy atom would put deposition further downhill. No rate or simulation uses it. Against the tabulated enthalpies of 12 reductions of gaseous halides and oxides by H₂, the mean absolute error was 0.46 eV (20% of the mean size) in ωB97M-V, 0.55 (23%) in ωB97M(2) and 0.35 (15%) in CCSD(T). So ωB97M-V missed our pass mark (0.5 eV and 15%). On the 26 reactions by which the slabs' methods were checked, the mean absolute error was 0.72 eV (21% of the mean size) in ωB97M-V, 0.85 (25%) in ωB97M(2) and 0.32 (9.4%) in CCSD(T). On the 3 that burn ligands, the mean absolute error was 1.68 eV (2.7% of the mean size) in ωB97M-V, 1.68 (2.7%) in ωB97M(2) and 0.32 (2.1%) in CCSD(T) (on the 1 that gave a value). No scored case had Rh or Ir. The double hybrid ωB97M(2) can break down on Ni and Co complexes: it gives 4.0 eV for Ni(CO)4 → Ni + 4 CO, over twice CCSD(T)'s 1.9. No scored case had Co.", "enthalpy_at_25_°C_eV": {"CCSD(T)": 1.86, "ωB97M-V": 0.74, "ωB97M(2)": 4.01}}}, "doses": [{"dose": "Ni(CO)4", "sum": "Ni(CO)4(g) → Ni(s) + 4 CO(g)", "steps": [{"step": "Ni(CO)4(g) → Ni(CO)4*", "rev-vdW-DF2": [-2.14, 0.0, 3.8, 3.7, 3.7], "r²SCAN+rVV10": [-2.46, 0.0, 3.8, 3.7, 3.7], "optB88-vdW": [-2.34, 0.0, 3.8, 3.7, 3.7], "RPBE": [-0.37, 0.0, 1.5, 0.8, 0.4]}, {"step": "Ni(CO)4* → Ni(CO)3* + CO*", "rev-vdW-DF2": [-0.7, 9.8, 10.2, 10.5], "r²SCAN+rVV10": [-0.89, 0.19, 10.3, 10.7, 10.9], "optB88-vdW": [-0.61, 0.26, 9.5, 10.0, 10.3], "RPBE": [-0.83, 9.9, 10.3, 10.6], "bonds_at_the_saddle": "Ni–C 2.79 Å", "log10_prefactor": 12.3}, {"step": "Ni(CO)3* → Ni(CO)2* + CO*", "rev-vdW-DF2": [-0.75, 0.26, 10.2, 10.6, 11.0], "r²SCAN+rVV10": [-0.86, 0.33, 9.4, 10.0, 10.5], "optB88-vdW": [-0.79, 0.27, 10.1, 10.6, 10.9], "RPBE": [-0.78, 0.19, 10.9, 11.3, 11.5], "bonds_at_the_saddle": "Ni–C 2.67 Å", "log10_prefactor": 13.0}, {"step": "Ni(CO)2* → Ni(CO)* + CO*", "rev-vdW-DF2": [0.27, 0.85, 4.0, 5.5, 6.6], "r²SCAN+rVV10": [0.31, 1.1, 1.4, 3.4, 4.8], "optB88-vdW": [0.19, 0.81, 4.4, 5.9, 6.9], "RPBE": [0.59, 0.83, 4.2, 5.7, 6.8], "bonds_at_the_saddle": "Ni–C 2.67 Å", "log10_prefactor": 13.0}, {"step": "Ni(CO)* → Ni* + CO*", "rev-vdW-DF2": [0.51, 0.95, 2.9, 4.6, 5.8], "r²SCAN+rVV10": [0.51, 1.1, 1.2, 3.2, 4.7], "optB88-vdW": [0.42, 0.89, 3.5, 5.1, 6.2], "RPBE": [0.84, 0.94, 3.0, 4.7, 5.9], "bonds_at_the_saddle": "Ni–C 2.59 Å", "log10_prefactor": 12.9}, {"step": "CO* → CO(g)", "times": "4", "rev-vdW-DF2": [1.4, 1.4, 2.3, 4.8, 6.5], "r²SCAN+rVV10": [1.64, 1.64, -0.2, 2.7, 4.8], "optB88-vdW": [1.44, 1.44, 1.9, 4.5, 6.3], "RPBE": [0.75, 0.75, 9.2, 10.5, 11.4], "log10_prefactor": 17.1}, {"step": "Ni* → Ni(s)", "reaction_energy_eV": {"rev-vdW-DF2": 0.06, "r²SCAN+rVV10": -0.2, "optB88-vdW": 0.13, "RPBE": 0.2}}]}]}, "competing_reactions": {"fastest_steps_of_each_reactant_and_ligand": {"Ni(CO)4*": [{"step": "Ni(CO)4* → Ni(CO)3* + CO*", "values": "as above"}, {"step": "Ni(CO)4* → Ni(CO)4(g)", "rev-vdW-DF2": [2.14, 2.14, -3.6, 0.4, 3.2], "r²SCAN+rVV10": [2.46, 2.46, -6.9, -2.4, 0.8], "optB88-vdW": [2.34, 2.34, -5.7, -1.3, 1.7], "RPBE": [0.37, 0.37, 13.0, 13.1, 13.1], "log10_prefactor": 19.3}], "Al(CH3)2Cl*": [{"step": "Al(CH3)2Cl* → Al(CH3)Cl* + CH3*", "rev-vdW-DF2": [-0.25, 10.4, 10.8, 11.1], "r²SCAN+rVV10": [-0.2, 0.25, 10.3, 10.7, 11.0], "optB88-vdW": [-0.27, 10.5, 10.9, 11.2], "RPBE": [-0.36, 0.26, 10.1, 10.6, 10.9], "bonds_at_the_saddle": "Al–C 2.73 Å", "log10_prefactor": 12.9}, {"step": "Al(CH3)2Cl* → Al(CH3)2* + Cl*", "rev-vdW-DF2": [-0.07, 0.26, 10.1, 10.5, 10.9], "r²SCAN+rVV10": [-0.16, 0.26, 10.1, 10.5, 10.9], "optB88-vdW": [-0.02, 0.28, 9.8, 10.3, 10.7], "RPBE": [-0.14, 0.25, 10.1, 10.6, 10.9], "bonds_at_the_saddle": "Al–Cl 3.00 Å", "log10_prefactor": 12.8}, {"step": "Al(CH3)2Cl* → Al(CH3)2Cl(g)", "rev-vdW-DF2": [1.71, 1.71, 0.4, 3.4, 5.5], "r²SCAN+rVV10": [1.84, 1.84, -1.0, 2.3, 4.5], "optB88-vdW": [1.76, 1.76, -0.1, 3.0, 5.1], "RPBE": [0.93, 0.93, 8.6, 10.2, 11.3], "log10_prefactor": 18.4}], "H2*": [{"step": "H2* → H2(g)", "rev-vdW-DF2": [0.05, 0.05, 11.5, 11.4, 11.3], "r²SCAN+rVV10": [0.05, 0.05, 11.5, 11.4, 11.3], "optB88-vdW": [0.06, 0.06, 11.3, 11.3, 11.2], "RPBE": [-0.01, 0.0, 12.1, 11.9, 11.8], "log10_prefactor": 11.8}, {"step": "H2* → 2 H*", "rev-vdW-DF2": [-0.8, 8.2, 8.4, 8.6], "r²SCAN+rVV10": [-0.92, 0.27, 7.9, 8.2, 8.4], "optB88-vdW": [-0.87, 0.26, 8.0, 8.3, 8.5], "RPBE": [-0.73, 0.32, 7.3, 7.7, 8.0], "bonds_at_the_saddle": "H–H 0.92 Å", "log10_prefactor": 10.6}], "CO*": [{"step": "CO* → C* + O*", "rev-vdW-DF2": [-2.45, 0.53, 7.4, 8.4, 9.0], "r²SCAN+rVV10": [-2.65, 0.62, 6.4, 7.5, 8.3], "optB88-vdW": [-2.54, 0.45, 8.2, 9.0, 9.6], "RPBE": [-2.36, 0.56, 7.0, 8.1, 8.8], "bonds_at_the_saddle": "C–O 2.07 Å", "log10_prefactor": 13.0}, {"step": "CO* → CO(g)", "values": "as above"}], "CH3*": [{"step": "CH3* → CH2* + H*", "rev-vdW-DF2": [-0.02, 1.44, -1.7, 0.7, 2.4], "r²SCAN+rVV10": [0.0, 1.56, -2.9, -0.3, 1.5], "optB88-vdW": [-0.07, 1.49, -2.2, 0.3, 2.1], "RPBE": [0.02, 1.5, -2.4, 0.2, 1.9], "bonds_at_the_saddle": "C–H 1.63 Å", "log10_prefactor": 13.4}, {"step": "CH3* → CH3(g)", "rev-vdW-DF2": [2.63, 2.63, -11.2, -6.5, -3.3], "r²SCAN+rVV10": [2.53, 2.53, -10.2, -5.7, -2.6], "optB88-vdW": [2.64, 2.64, -11.3, -6.7, -3.4], "RPBE": [2.27, 2.27, -7.3, -3.3, -0.6], "log10_prefactor": 16.6}]}, "the_precursor_alone": {"about": "One dose and purge of the precursor on the clean face at 400 °C, in rev-vdW-DF2's simulation.", "gases_given_off_less_taken_up_per_nm2": {"CO(g)": 140000, "Ni(CO)4(g)": -35000}, "left_on_each_nm2": {"Ni*": 12, "C*": 2.6, "O*": 2.6}, "one_of_its_routes": "Ni(CO)4(g) → Ni(s) + 4 CO(g)", "steps": [{"step": "Ni(CO)4(g) → Ni(CO)4*", "values": "as above"}, {"step": "Ni(CO)4* → Ni(CO)3* + CO*", "values": "as above"}, {"step": "Ni(CO)3* → Ni(CO)2* + CO*", "values": "as above"}, {"step": "Ni(CO)2* → Ni(CO)* + CO*", "values": "as above"}, {"step": "Ni(CO)* → Ni* + CO*", "values": "as above"}, {"step": "CO* → CO(g)", "times": "4", "values": "as above"}, {"step": "Ni* → Ni(s)", "values": "as above"}]}, "by_thermodynamics": {"about": "Each reactant's most favourable overall reaction by itself or with the film, whatever its rate, among the calculated solids and this network's gases, by rev-vdW-DF2's free energy at 300 °C.", "Ni(CO)4": {"reaction": "11/3 Ni2Al3(s) + Ni(CO)4(g) → 4/3 Al2O3(s) + 25/3 NiAl(s) + 4 C(s)", "electronic energy, and free energy at 200, 300 and 400 °C with each gas at 1 bar, in eV": {"rev-vdW-DF2": [-15.42, -13.71, -13.37, -13.03], "r²SCAN+rVV10": [-16.81, -15.1, -14.76, -14.42], "optB88-vdW": [-15.7, -13.98, -13.65, -13.3], "RPBE": [-11.75, -10.04, -9.71, -9.36]}, "agreement": "The functionals agree on the sign at 300 °C, where they differ by up to 5.05 eV, or 39% of its mean size."}, "Al(CH3)2Cl": {"reaction": "Al(CH3)2Cl(g) → 1/6 Al4C3(s) + 1/3 AlCl3(s) + 3/2 CH4(g)", "electronic energy, and free energy at 200, 300 and 400 °C with each gas at 1 bar, in eV": {"rev-vdW-DF2": [-1.28, -1.12, -1.09, -1.06], "r²SCAN+rVV10": [-1.42, -1.27, -1.24, -1.2], "optB88-vdW": [-1.3, -1.15, -1.12, -1.08], "RPBE": [-0.7, -0.54, -0.51, -0.48]}, "agreement": "The functionals agree on the sign at 300 °C, where they differ by up to 0.73 eV, or 74% of its mean size."}, "H2": "none"}, "decomposition_in_the_gas": {"method": "Single points in Gaussian bases in our DFT code, on PBE0-D3(BJ) structures, for the single steps that a search with the learned potential OrbMol-v2 found likeliest. Saddles have transition-state theory's rates, and bonds that break without one a ceiling, from rejoining at every collision. The rates are for 10 Pa of the vapour in 100 Pa of N2, and are forward ones alone, so less is lost where the products rejoin. Surfaces, chains and routes of several steps aren't counted, and can be far faster. Against 5 measured rates of silanes' and aluminium alkyls' eliminations at high pressure, the rates were off by a mean factor of 18.1 in ωB97M-V, 19.8 in PBE0-D3(BJ) and 86.0 in r²SCAN-D4. As free-energy barriers, in ωB97M-V, 8 differences between them of over 0.2 eV (0.68 on average) were 29% off, and 100% had the right sign. So ωB97M-V missed our pass mark (tenfold, with differences under 50% off and 85% right in sign). No transition metal's rate was checked, nor the slowing at low pressure. These rates aren't in the simulation.", "Ni(CO)4": {"fastest_at_400_°C": "Ni(CO)4 → Ni(CO)3 + CO", "doubts": ["Some of these results are doubtful; see the notes after them."], "log10 of a ceiling on the calculated channels' forward rate per second at 200, 300 and 400 °C": {"ωB97M-V": [4.4, 5.4, 6.0], "PBE0-D3(BJ)": [3.4, 4.7, 5.5], "r²SCAN-D4": [1.8, 3.6, 4.7], "ωB97M(2)": [0.3, 2.5, 3.9], "CCSD(T)": [2.6, 4.2, 5.1]}, "notes_on_the_results": {"doubts": ["ωB97M-V's energy of Ni(CO)4 → Ni(CO)3 + CO is 29 kJ/mol below CCSD(T)'s 131 (both electronic), so the main value is unsure."]}}, "Al(CH3)2Cl": {"fastest_at_400_°C": "Al(CH3)2Cl → Al(CH3)Cl + CH3", "doubts": ["Some of these results are doubtful; see the notes after them."], "log10 of a ceiling on the calculated channels' forward rate per second at 200, 300 and 400 °C": {"ωB97M-V": [-21.8, -14.8, -9.9], "PBE0-D3(BJ)": [-19.4, -12.7, -8.2], "r²SCAN-D4": [-18.0, -11.5, -7.2], "ωB97M(2)": [-21.3, -14.4, -9.6], "CCSD(T)": [-20.6, -13.8, -9.1]}, "notes_on_the_results": {"doubts": ["The splitting of Al2(CH3)4Cl2 isn't counted as decomposition. In ωB97M-V, 0.942% of the formula units in 10 Pa are single Al(CH3)2Cl at 100 °C, and 100% at 400 °C. The total lacks their reactions with each other, and the oligomers' own channels."]}}, "H2": {"fastest_at_400_°C": "H2 → 2 H", "log10 of a ceiling on the calculated channels' forward rate per second at 200, 300 and 400 °C": {"ωB97M-V": [-39.8, -31.6, -25.8], "PBE0-D3(BJ)": [-38.0, -30.1, -24.5], "r²SCAN-D4": [-39.4, -31.3, -25.6], "ωB97M(2)": [-39.8, -31.6, -25.8], "CCSD(T)": [-40.2, -31.9, -26.1]}}}}, "simulated_growth": {"about": "Simulated every 25 °C. Growth is the metal's atoms a nm² in the last cycle, and counts from 0.15. It's unlimited, as in chemical vapour deposition, if it's over 30 or if a dose of the precursor by itself still deposits over a quarter as much after 200 to 1,900 s of it, on the shared steps, which lack any traps or routes that this cycle's add. That deposit may then still be changing, by tenfold or more. What one reactant deposits otherwise is named at about that share, and etching is a net loss of the metal. Such rates assume an endless supply of gas. Self-limited growth needn't be saturated, since the cycle may clear the residues that stop a reactant by itself. A window is where growth is self-limited, the metal's share of the deposit is within 9 at.% of the film's, the precursor doesn't go on depositing with its residues, and no foreign solid is named. One is named only if it's favoured at the end of every dose (in unlimited growth, of the precursor's), among the elements and the incomplete set of compounds, nearly all binary, that were calculated. The face also has to hold over one atom a nm² of each of its foreign elements, even if only in whole ligands, so a solid may be favoured within a window too. Of several, the one that gains most for each of its atoms is named, though another may be more stable. All four functionals put every checked deposition from a halide, a carbonyl or RuO4 too far uphill, by about half of its enthalpy's mean size, so a lack of growth, or etching, may be false even where they agree.", "doubt": "Any metal from the precursor by itself grows at this compound face's rates, though it would soon cover the face, so such growth may be false. The precursor's carbon has no sink in the model's main runs, so any that stays shuts the face, and limits the growth by assumption. A lack of deposition by the precursor alone, or a window's upper end, is therefore no sign that it's stable. In the other limit, if its carbon can also become graphite with no barrier, which may be too easy, the precursor alone first goes on depositing at 75 °C in rev-vdW-DF2. Only bare C atoms and chains become graphite, so any other fragments can jam the face, and delay that by over 100 K. ", "rev-vdW-DF2": {"outcomes": {"50 °C": "no growth of Ni2Al3, with solid C favoured", "75 °C": "unlimited growth, off the film's composition, with solid C favoured", "100 to 275 °C": "no growth of Ni2Al3, with solid C favoured", "300 to 325 °C": "no growth of Ni2Al3, with solid C favoured; the co-reactant by itself, from the clean face, goes on depositing its own metal; the precursor by itself deposits more if its residues can form Ni3C (which is unstable to its elements at 300 °C, and so stands for an impure film)", "350 °C": "no growth of Ni2Al3, with solid C favoured; the co-reactant by itself, from the clean face, goes on depositing its own metal", "375 to 400 °C": "unlimited growth, with solid C favoured", "425 °C": "unlimited growth, with solid C favoured; the co-reactant by itself, from the clean face, goes on depositing its own metal", "450 to 475 °C": "unlimited growth, off the film's composition, with solid C favoured; the co-reactant by itself, from the clean face, goes on depositing its own metal", "500 to 625 °C": "unlimited growth, off the film's composition, with solid C favoured; a dose converts or removes nearly all of the main solid within reach, so the amounts may depend on that assumed depth; the co-reactant by itself, from the clean face, goes on depositing its own metal", "650 °C": "unlimited growth, off the film's composition, with solid C favoured; the co-reactant by itself, from the clean face, goes on depositing its own metal"}, "°C": [100, 150, 200, 250, 300, 350, 400], "Ni in a cycle": [0.012, 0, 0.034, 0, 0, 0.0061, 320], "Al in a cycle": [0, 0, 0.035, 0, 0, 0.0093, 380], "Ni from the precursor alone, with no sink for its carbon": [5.0, 75, 480, 2000, 3700, 1200, 430], "the same if its residues can form solids": [5.3, 81, 530, 1700, 6000, 280, 3.3], "Ni from the precursor alone, if its residues can form solids, and its carbon graphite, with no barrier": [5.0, 74, 480, 1700, 5900, 270, 3.3], "atoms from Al(CH3)2Cl alone, in one dose after a long exposure of the clean face": [0, 0, 0, 0, 0.79, 7.2, 44], "still_changing_in_the_last_cycle": "50, 100 to 125 and 200 °C", "earlier_cycles_that_did_grow_where_the_last_doesn't,_if_ten_or_more": {"50 °C": 34, "125 °C": 16, "200 °C": 27, "225 °C": 20}, "C left in broken ligands by its first dose": [0.85, 1.3, 1.3, 1.3, 1.5, 1.5, 2.6], "at_50_°C_where_the_cycles_give_no_growth": {"left_on_each_nm2": {"Ni*": 7.0, "NiCl2*": 3.5, "Ni(CO)2*": 2.8, "H*": 2.3}, "most_limiting_step": "None was confirmed. Making AlCl* → Al* + Cl* ten times faster both ways raises the growth a few cycles later from 0.0069 to 0.023, the most of 22 tried that pile up no residue, but that gain fades. Over the last 20 of 200 more cycles the mean growth is 0.05 with that haste, and 0.056 without. No other step was followed so long."}}, "r²SCAN+rVV10": {"outcomes": {"50 to 100 °C": "no growth of Ni2Al3, with solid C favoured", "125 °C": "unlimited growth, off the film's composition, with solid C favoured", "150 to 250 °C": "no growth of Ni2Al3, with solid C favoured", "275 °C": "no growth of Ni2Al3, with solid C favoured; the co-reactant by itself, from the clean face, goes on depositing its own metal", "300 to 325 °C": "the cycles deposit an excess of the co-reactant's metal, with solid C favoured; the co-reactant by itself, from the clean face, goes on depositing its own metal", "350 to 375 °C": "the cycles deposit an excess of the co-reactant's metal, with solid C favoured; the co-reactant by itself, from the clean face, goes on depositing its own metal; the precursor by itself deposits more if its residues can form Ni3C (which is unstable to its elements at 300 °C, and so stands for an impure film)", "400 °C": "unlimited growth, off the film's composition, with solid C favoured; the co-reactant by itself, from the clean face, goes on depositing its own metal; the precursor by itself deposits more if its residues can form Ni3C (which is unstable to its elements at 300 °C, and so stands for an impure film)", "425 to 450 °C": "unlimited growth, off the film's composition, with solid C favoured; the co-reactant by itself, from the clean face, goes on depositing its own metal", "475 to 650 °C": "unlimited growth, off the film's composition, with solid C favoured; a dose converts or removes nearly all of the main solid within reach, so the amounts may depend on that assumed depth; the co-reactant by itself, from the clean face, goes on depositing its own metal"}, "°C": [100, 150, 200, 250, 300, 350, 400], "Ni in a cycle": [0.022, 0.0089, 0, 0, 0, 0.0054, 14], "Al in a cycle": [0.022, 0.0082, 0.007, 0.013, 1.1, 11, 88], "Ni from the precursor alone, with no sink for its carbon": [0, 0.92, 17, 200, 1900, 8300, 1700], "the same if its residues can form solids": [0, 0.84, 19, 150, 1400, 11000, 2700], "Ni from the precursor alone, if its residues can form solids, and its carbon graphite, with no barrier": [0, 0.82, 17, 150, 1400, 11000, 2700], "atoms from Al(CH3)2Cl alone, in one dose after a long exposure of the clean face": [0, 0, 0, 0.058, 1.7, 84, 470], "still_changing_in_the_last_cycle": "100 to 125 and 175 to 225 °C", "earlier_cycles_that_did_grow_where_the_last_doesn't,_if_ten_or_more": {"150 °C": 32, "200 °C": 10}, "C left in broken ligands by its first dose": [0.1, 0.64, 1.2, 1.4, 1.6, 1.5, 1.5], "at_100_°C_where_the_cycles_give_no_growth": {"left_on_each_nm2": {"Ni(CO)2*": 3.5, "NiCl2*": 2.6, "H*": 1.9, "Cl*": 1.1}, "most_limiting_step": "Ni(CO)* → Ni* + CO*, in the dose and purge of Al(CH3)2Cl. Its barrier on the bare face is 1.10 eV. Made ten times faster both ways, it raises the growth a few cycles later from 0.019 to 0.044, the most of 11 tried that pile up no residue. Over the last 20 of 200 more cycles the mean growth is 0.05 with that haste, and 0.011 without. It makes a bare adatom, which real growth may not need."}}, "optB88-vdW": {"outcomes": {"50 to 125 °C": "unlimited growth, off the film's composition, with solid C favoured", "150 to 275 °C": "no growth of Ni2Al3, with solid C favoured", "300 to 325 °C": "no growth of Ni2Al3, with solid C favoured; the co-reactant by itself, from the clean face, goes on depositing its own metal; the precursor by itself deposits more if its residues can form Ni3C (which is unstable to its elements at 300 °C, and so stands for an impure film)", "350 °C": "no growth of Ni2Al3, with solid C favoured; the co-reactant by itself, from the clean face, goes on depositing its own metal", "375 °C": "unlimited growth, with solid C favoured; the co-reactant by itself, from the clean face, goes on depositing its own metal", "400 to 425 °C": "unlimited growth, off the film's composition, with solid C favoured", "450 °C": "unlimited growth, off the film's composition, with solid C favoured; a dose converts or removes nearly all of the main solid within reach, so the amounts may depend on that assumed depth", "475 °C": "unlimited growth, with solid C favoured; a dose converts or removes nearly all of the main solid within reach, so the amounts may depend on that assumed depth", "500 to 525 °C": "unlimited growth, with solid C favoured; a dose converts or removes nearly all of the main solid within reach, so the amounts may depend on that assumed depth; the co-reactant by itself, from the clean face, goes on depositing its own metal", "550 to 650 °C": "unlimited growth, off the film's composition, with solid C favoured; a dose converts or removes nearly all of the main solid within reach, so the amounts may depend on that assumed depth; the co-reactant by itself, from the clean face, goes on depositing its own metal"}, "°C": [100, 150, 200, 250, 300, 350, 400], "Ni in a cycle": [0.37, 0, 0.05, 0, 0, 0, 1800], "Al in a cycle": [0, 0, 0.052, 0, 0, 0, 750], "Ni from the precursor alone, with no sink for its carbon": [22, 310, 1600, 5300, 25, 2.4, 2.3], "the same if its residues can form solids": [24, 350, 1500, 140, 230, 1.9, 0.68], "Ni from the precursor alone, if its residues can form solids, and its carbon graphite, with no barrier": [21, 300, 1300, 140, 200, 1.9, 0.67], "atoms from Al(CH3)2Cl alone, in one dose after a long exposure of the clean face": [0, 0, 0, 0, 0.5, 5.4, 35], "still_changing_in_the_last_cycle": "100, 200 and 425 to 450 °C", "earlier_cycles_that_did_grow_where_the_last_doesn't,_if_ten_or_more": {"150 °C": 17, "200 °C": 31, "225 °C": 24}, "C left in broken ligands by its first dose": [1.5, 1.7, 1.7, 1.8, 2.0, 2.6, 3.2]}, "RPBE": {"outcomes": {"50 to 225 °C": "no growth of Ni2Al3, with solid C favoured", "250 to 275 °C": "no growth of Ni2Al3, with solid C favoured; the co-reactant by itself, from the clean face, goes on depositing its own metal", "300 to 650 °C": "the cycles deposit an excess of the co-reactant's metal, with solid C favoured; the co-reactant by itself, from the clean face, goes on depositing its own metal"}, "°C": [100, 150, 200, 250, 300, 350, 400], "Ni in a cycle": [0, 0, 0, 0, 0, 0, 0], "Al in a cycle": [-0.0066, -0.017, 0, 0, 3.1, 21, 84], "Ni from the precursor alone, with no sink for its carbon": [0, 0.025, 0.025, 0.036, 0.028, 0.029, 0.025], "Ni from the precursor alone, if its residues can form solids, and its carbon graphite, with no barrier": [0, 0.029, 0.025, 0.05, 0.034, 0.029, 0.028], "atoms from Al(CH3)2Cl alone, in one dose after a long exposure of the clean face": [0, 0, 0, 0.27, 2.3, 47, 230], "still_changing_in_the_last_cycle": "50, 150 and 325 to 350 °C", "where_the_film_loses_almost_only_Al,_which_can't_last": "125 °C", "C left in broken ligands by its first dose": [0.088, 0.057, 0.02, 0.009, 0, 0, 0], "at_275_°C_where_the_cycles_give_no_growth": {"left_on_each_nm2": {"Al*": 11, "CH*": 3.6, "CH2*": 1.2, "Al(CH3)*": 0.95}}}, "rev-vdW-DF2, if every adsorbate crowds every other": {"50 to 150 °C": "no growth of Ni2Al3, with solid C favoured", "175 to 225 °C": "unlimited growth, off the film's composition, with solid C favoured", "250 to 275 °C": "no growth of Ni2Al3, with solid C favoured", "300 to 400 °C": "no growth of Ni2Al3, with solid C favoured; the precursor by itself deposits more if its residues can form Ni3C (which is unstable to its elements at 300 °C, and so stands for an impure film)", "425 to 550 °C": "unlimited growth, with solid C favoured; the precursor by itself deposits more if its residues can form Ni3C (which is unstable to its elements at 300 °C, and so stands for an impure film)", "575 to 625 °C": "unlimited growth, with solid C favoured", "650 °C": "unlimited growth, off the film's composition, with solid C favoured"}, "rev-vdW-DF2, if a metal atom can join or leave the film with one halogen, as at a kink": {"50 °C": "no growth of Ni2Al3, with solid C favoured", "75 °C": "unlimited growth, off the film's composition, with solid C favoured", "100 to 275 °C": "no growth of Ni2Al3, with solid C favoured", "300 to 325 °C": "no growth of Ni2Al3, with solid C favoured; the co-reactant by itself, from the clean face, goes on depositing its own metal; the precursor by itself deposits more if its residues can form Ni3C (which is unstable to its elements at 300 °C, and so stands for an impure film)", "350 °C": "no growth of Ni2Al3, with solid C favoured; the co-reactant by itself, from the clean face, goes on depositing its own metal", "375 to 400 °C": "unlimited growth, with solid C favoured", "425 °C": "unlimited growth, with solid C favoured; the co-reactant by itself, from the clean face, goes on depositing its own metal", "450 to 475 °C": "unlimited growth, off the film's composition, with solid C favoured; the co-reactant by itself, from the clean face, goes on depositing its own metal", "500 to 625 °C": "unlimited growth, off the film's composition, with solid C favoured; a dose converts or removes nearly all of the main solid within reach, so the amounts may depend on that assumed depth; the co-reactant by itself, from the clean face, goes on depositing its own metal", "650 °C": "unlimited growth, off the film's composition, with solid C favoured; the co-reactant by itself, from the clean face, goes on depositing its own metal"}}, "one_simulated_cycle": {"about": "Cycle 100 of rev-vdW-DF2's simulation at 75 °C, on each nm². Only the largest amounts are given.", "doses": [{"dose": "Ni(CO)4", "gases_given_off_less_taken_up": {"CO(g)": 1.2, "Ni(CO)4(g)": -0.32, "H2(g)": 0.15}, "left_after_its_purge": {"Ni*": 12, "CH3*": 4.8, "NiCl2*": 3.6, "H*": 1.2, "Ni(CO)*": 1.1, "O*": 0.47}, "change_in_solids": {"Ni(s)": 0.41}}, {"dose": "Al(CH3)2Cl", "gases_given_off_less_taken_up": {"H2(g)": 0.12, "CO(g)": 0.075}, "left_after_its_purge": {"Ni*": 12, "CH3*": 4.8, "NiCl2*": 3.6, "Ni(CO)*": 1.3, "H*": 0.98, "O*": 0.47}, "change_in_solids": {"Ni(s)": -0.062}}, {"dose": "H2", "gases_given_off_less_taken_up": {"H2(g)": -0.27, "CO(g)": 0.033}, "left_after_its_purge": {"Ni*": 12, "CH3*": 4.8, "NiCl2*": 3.6, "H*": 1.5, "Ni(CO)*": 1.4, "O*": 0.47}, "change_in_solids": {"Ni(s)": -0.026}}]}, "simulated_window_up_to_400_°C": {"rev-vdW-DF2": "none", "r²SCAN+rVV10": "none", "optB88-vdW": "none", "RPBE": "none", "agreement": "No functional has one.", "rev-vdW-DF2, if every adsorbate crowds every other": "none", "rev-vdW-DF2, if a metal atom can join or leave the film with one halogen, as at a kink": "none"}}